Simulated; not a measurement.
{"formula": "LaFeCoGe2", "space_group": "I-4m2", "property": "magnetic ground state among collinear orders", "method": {"name": "r²SCAN", "program": "dft", "known_error": "On metals of V to Ni other than oxides and halides in our tests, it told rightly whether a magnet has a net moment or is an antiferromagnet in 82 of 96, made strong magnets' net moments 14% too large on average, and gave moments to 13 of 22 that have no magnetic order. Its competing phases and elements may have used any of our builds. Put on one zero, their energies agreed within 0.13 meV per atom in nine of ten, but about one magnetic run in fifty ended in another state."}, "notes": ["The moments are spins alone, and a site's is that within a sphere whose radius is about 0.4 of its atom's shortest bond.", "r²SCAN puts the magnetic metals Cr, Fe and Co too low in energy beside many of their compounds, so one that has been made can seem unstable, most of all where that element is among its competing phases.", "Plain r²SCAN's moments in the antiferromagnetic metals that we tested were about right where the measured ones are large, but 1 to 2 μB too high where those are about 2 μB or less. Plain r²SCAN also gives moments, small or large, to many metals that have no magnetic order."], "caution": "Some of these results are doubtful; see the notes after them.", "structure": {"cell": {"a": 4.151, "c": 10.388}, "sites": [["La", "2a", 0, 0, 0], ["Fe", "2c", 0, 0.5, 0.25], ["Co", "2d", 0, 0.5, 0.75], ["Ge", "4e", 0, 0, 0.3682]], "relaxed_in": "r²SCAN", "starting_structure": "a calculated one from the Alexandria database"}, "values": {"magnetic_order": "antiferromagnetic", "kind_of_order_is_decided_in_this_method": true, "net_moment_μB_per_formula_unit": 0.0, "site_moments_μB": {"Fe": [2.6, -2.6], "Co": [1.49, -1.49]}, "list_of_orders": [{"order": "the ground state's order (spins opposed in half of the Co–Fe pairs at 2.90 Å, all of the Co–Co pairs at 4.10 Å and all of the Co–Fe pairs at 5.33 Å)", "energy_meV_per_magnetic_atom": -31}, {"order": "spins opposed in half of the Co–Fe pairs at 2.90 Å, all of the Co–Co pairs at 4.10 Å and half of the Co–Fe pairs at 5.33 Å", "energy_meV_per_magnetic_atom": -25}, {"order": "spins opposed in half of the Co–Fe pairs at 2.90 Å, none of the Co–Co pairs at 4.10 Å and half of the Co–Fe pairs at 5.33 Å", "energy_meV_per_magnetic_atom": -21}, {"order": "spins opposed in all of the Co–Fe pairs at 2.90 Å, none of the Co–Co pairs at 4.10 Å and none of the Co–Fe pairs at 5.33 Å", "energy_meV_per_magnetic_atom": -2.0}, {"order": "parallel spins", "energy_meV_per_magnetic_atom": 0}, {"order": "Co opposed to Fe (spins opposed in all of the Co–Fe pairs at 2.90 Å, none of the Co–Co pairs at 4.10 Å and all of the Co–Fe pairs at 5.33 Å)", "energy_meV_per_magnetic_atom": 47}]}, "ground_state": {"method": "r²SCAN", "program": "dft", "energy_above_hull_meV_per_atom": 79}, "notes_on_the_results": {"notes": ["By their coarse meshes of k-points, the list's energies can be several meV off.", "Spins are opposed in half of the Co–Fe pairs at 2.94 Å and in all of the Co–Co pairs at 4.15 Å.", "This is the lowest state found from 11 collinear starts. The list's distances and energies, per Fe or Co atom, are from rougher runs with fewer k-points, on the structure relaxed from parallel spins. With the two compared states relaxed and with the full k-points, this state lies 50 meV per Fe or Co atom below parallel spins. The list leaves out further states, from −17.3 up.", "In its magnetic order, a distortion strains the crystal by up to 0.8%, which is averaged out in the structure that is given."]}}